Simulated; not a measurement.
{"formula": "LuCuO2", "space_group": "P6_3/mmc", "property": "phonon spectrum", "method": {"name": "harmonic phonons by finite displacements in r²SCAN", "program": "Our DFT code for the forces and phonopy 4.13 for the interpolation, with our own scripts for the force constants and sums", "known_error": "In our tests of r²SCAN on insulators without moments, the highest optical frequency at Γ, without any longitudinal shift, was typically 1.3% from the measured one (91 crystals) and the entropy at 298 K 1.2% (62), with nine in ten within about 6 and 4%, but one soft polar mode was 30% too low."}, "notes": ["The force constants are from frozen waves at 8 distinct wavevectors, on a superlattice that is at least 13 Å across.", "The LO–TO splitting is from Born charges and ε∞ found by perturbation theory in our DFT code with r²SCAN.", "The sums over the modes are given whether or not the crystal survives to each temperature, and leave out anharmonicity and thermal expansion.", "An instability between the calculated wavevectors could be missed, as could a weak one to a uniform strain.", "The Debye temperature is that of a Debye spectrum with the same mean frequency, and can lie far from the usual one, which rests on the sound waves.", "The dispersion's lines are in the reciprocal axes of the conventional cell, and run from Γ up to the wave that doubles the primitive cell. A point with * is interpolated, which is least sure for the lowest branches, and can make a real mode imaginary. At ζ = 0 the longitudinal modes have their shift for that direction.", "The remaining notes are on the crystal's structure and ground state.", "r²SCAN binds monovalent Cu in oxides too weakly against divalent Cu and the metal, by about 0.1 eV for each Cu atom in our test against measurement. So it makes Cu₂O unstable against CuO and Cu, though the real one is stable.", "r²SCAN puts Cu's and Ag's filled d levels too high, so such a compound's gap is typically 0.8 to 1.5 eV too narrow, and can close."], "values": {"has_imaginary_modes": false, "highest_frequency_cm-1": 743, "optical_frequencies_at_gamma_cm-1": [29, 29, 109, 109, 114, 114, 139, 223, 225, 285, 285, 319, 319, 396, 396, 416, 416, 619, 668, 691, 743], "frequencies_at_zone_boundary_cm-1": {"A": [20, 20, 20, 20, 90, 90, 112, 112, 112, 112, 244, 244, 301, 301, 301, 301, 407, 407, 407, 407, 677, 677, 735, 735], "M": [48, 55, 70, 80, 89, 97, 107, 117, 164, 199, 210, 235, 341, 346, 365, 366, 366, 390, 473, 483, 610, 620, 649, 657], "L": [51, 51, 77, 77, 92, 92, 113, 113, 177, 177, 228, 228, 348, 348, 355, 355, 383, 383, 479, 479, 614, 614, 654, 654]}, "dispersion_cm-1": {"(ζ, 0, 0)": {"ζ = 0": [0, 0, 0, 29, 29, 109, 109, 114, 121, 139, 223, 225, 285, 285, 319, 396, 396, 416, 416, 460, 619, 668, 691, 743], "ζ = 1/8*": [20, 40, 53, 67, 77, 101, 108, 113, 123, 134, 219, 221, 294, 326, 345, 387, 392, 406, 412, 464, 623, 643, 682, 730], "ζ = 1/4": [40, 69, 80, 82, 87, 104, 113, 115, 130, 155, 207, 222, 311, 341, 366, 383, 384, 404, 423, 472, 612, 632, 659, 702], "ζ = 3/8*": [52, 58, 76, 85, 92, 100, 101, 115, 158, 195, 199, 229, 329, 351, 355, 369, 374, 397, 463, 480, 606, 634, 641, 674], "ζ = 1/2": [48, 55, 70, 80, 89, 97, 107, 117, 164, 199, 210, 235, 341, 346, 365, 366, 366, 390, 473, 483, 610, 620, 649, 657]}, "(ζ, ζ, 0)": {"ζ = 0": [0, 0, 0, 29, 29, 109, 109, 114, 121, 139, 223, 225, 285, 285, 319, 396, 396, 416, 416, 460, 619, 668, 691, 743], "ζ = 1/6*": [44, 73, 82, 85, 99, 101, 106, 119, 138, 164, 203, 222, 322, 351, 361, 377, 384, 404, 435, 472, 607, 634, 650, 692], "ζ = 1/4": [51, 54, 78, 83, 90, 92, 134, 143, 161, 190, 200, 223, 325, 351, 363, 380, 381, 401, 469, 484, 605, 621, 643, 661], "ζ = 1/3*": [42, 56, 81, 81, 83, 84, 158, 158, 176, 176, 211, 211, 316, 344, 376, 376, 395, 395, 480, 493, 608, 608, 648, 648], "ζ = 1/2": [48, 55, 70, 80, 89, 97, 107, 117, 164, 199, 210, 235, 341, 346, 365, 366, 366, 390, 473, 483, 610, 620, 649, 657]}, "(0, 0, ζ)": {"ζ = 0": [0, 0, 0, 29, 29, 109, 109, 114, 114, 139, 223, 257, 285, 285, 319, 319, 396, 396, 416, 416, 668, 691, 723, 743], "ζ = 1/8*": [5, 5, 24, 29, 29, 110, 110, 113, 113, 135, 225, 256, 286, 286, 317, 317, 397, 397, 415, 415, 669, 690, 724, 742], "ζ = 1/4*": [10, 10, 27, 27, 47, 110, 110, 113, 113, 124, 231, 254, 290, 290, 313, 313, 400, 400, 414, 414, 671, 686, 727, 741], "ζ = 3/8*": [15, 15, 23, 23, 69, 109, 111, 111, 112, 112, 237, 249, 295, 295, 307, 307, 404, 404, 411, 411, 674, 682, 731, 738], "ζ = 1/2": [20, 20, 20, 20, 90, 90, 112, 112, 112, 112, 244, 244, 301, 301, 301, 301, 407, 407, 407, 407, 677, 677, 735, 735]}}, "density_of_states": {"bin_width_cm-1": 40, "percent_of_modes": [1, 12, 18, 6, 5, 8, 0, 1, 9, 13, 3, 5, 2, 0, 0, 8, 7, 2, 0]}, "mean_frequency_cm-1": 297, "mean_frequency_by_element_cm-1": {"Lu": 128, "Cu": 159, "O": 450}, "debye_temperature_of_the_mean_frequency_K": 570, "widest_gap_cm-1": 111, "branch_groups": [{"branches": 12, "range_cm-1": [0, 257], "kinetic_energy_percent": {"Lu": 48, "Cu": 46}}, {"branches": 8, "range_cm-1": [285, 493], "kinetic_energy_percent": {"O": 96}}, {"branches": 4, "range_cm-1": [604, 743], "kinetic_energy_percent": {"O": 90, "Cu": 10}}], "zero_point_energy_meV_per_atom": 55.2, "vibrational_free_energy_meV_per_atom": {"50 K": 55, "100 K": 51, "200 K": 37, "298 K": 14, "600 K": -94, "1000 K": -293}, "vibrational_entropy_J_per_K_mol_atoms": {"50 K": 3.3, "100 K": 9.0, "200 K": 18.5, "298 K": 26.0, "600 K": 41.5, "1000 K": 53.8}, "isochoric_heat_capacity_J_per_K_mol_atoms": {"50 K": 5.8, "100 K": 10.7, "200 K": 17.0, "298 K": 20.3, "600 K": 23.5, "1000 K": 24.4}, "isochoric_specific_heat_at_298_K_J_per_g_K": 0.3, "mean_on_site_force_constant_N_per_m": {"Lu": 227, "Cu": 178, "O": 211}, "rms_displacement_along_one_axis_at_298_K_Å": {"Lu": 0.081, "Cu": 0.116, "O": 0.082}, "rms_displacement_along_one_axis_at_0_K_Å": {"Lu": 0.032, "Cu": 0.051, "O": 0.053}, "rms_displacement_by_axis_at_298_K_Å": {"Lu": {"c": 0.105, "perpendicular to c": 0.065}, "Cu": {"c": 0.072, "perpendicular to c": 0.132}, "O": {"c": 0.076, "perpendicular to c": 0.086}}}, "structure": {"cell": {"a": 3.427, "c": 11.379}, "sites": [["Lu", "2a", 0, 0, 0], ["Cu", "2c", "1/3", "2/3", 0.25], ["O", "4f", "1/3", "2/3", 0.0905]], "relaxed_in": "r²SCAN", "starting_structure": "a calculated one from the Alexandria database"}, "ground_state": {"method": "r²SCAN", "program": "our DFT code", "energy_above_hull_meV_per_atom": 31, "magnetic_order": "none"}, "notes_on_the_results": {"notes": ["The optical frequencies at Γ are without the shift of the longitudinal modes, which takes none above the highest.", "The zone's boundary is listed only where a wave doubles the cell. The softest mode there has 74% of its kinetic energy on Lu, 14% on Cu and 13% on O, and moves the atoms mostly perpendicular to c.", "The remaining notes are on the crystal's structure and ground state.", "An estimate puts this formula's other structure higher. It rests on a stored DFT result in VASP's r²SCAN, shifted by a fit to the scale of our DFT code's r²SCAN. Only the shift depends on a structure that a learned potential relaxed."]}, "run_times": {"this_property": ["Our DFT code, r²SCAN single point, 7 runs (8 atoms, 256 k-points): 10 to 30 s each on 4 vCPUs (AMD EPYC), summing to 3.1 min.", "Our DFT code, r²SCAN single point, 26 runs: from 16 s (16 atoms, 128 k-points) to 57 s (32 atoms, 64 k-points) on 16 vCPUs (AMD EPYC), summing to 15 min.", "Our DFT code, r²SCAN DFPT permittivity and Born charges with their ground state (8 atoms, 192 k-points, further k-points of its own for the field's response): 21 s on 4 vCPUs (AMD EPYC).", "phonopy, phonon spectrum and thermal properties from given force constants (8 atoms): 2 s on 4 vCPUs (AMD EPYC).", "phonopy, phonon density of states from given force constants (8 atoms): 2 s on 4 vCPUs (AMD EPYC).", "phonopy, phonon dispersion from given force constants (8 atoms): 2 s on 4 vCPUs (AMD EPYC).", "Together these used 4.4 vCPU-hours."]}}